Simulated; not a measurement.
{"film": "amorphous In–Ga oxide (In:Ga = 1:5)", "defect": "one H in an oxygen vacancy", "method": "Plane-wave PAW DFT in VASP 6.6.1, with the potentials In_d, Ga_d_GW, Zn, O and H, at 450 eV, in a periodic amorphous cell of about 72 metal atoms, made self-consistent at the one k-point (¼, ¼, ¼). Each run begins with a rough one in PBEsol, which in a charged cell gives a BRMIX warning, as it starts from neutral atoms. Every run is a single point at a structure that r²SCAN relaxed in our DFT code, in a cell that a learned potential had quenched. A defect's structure is a minimum from a search about one site. It needn't be the lowest there, nor its charge the stable one. The cell has one defect for about 100 O, and a uniform background cancels any charge. Its O are matched to the perfect film's by the least movement, which also names any vacant site, and a distance from the defect is from the nearest of that site and its H. r²SCAN and LAK are meta-GGAs, and HSE06 is a screened hybrid. A shift is a core electron's binding energy, as XPS sees it, less its element's mean in the perfect cell. An initial-state shift has no hole, and is that of the depth of r²SCAN's 1s level, for the metals too. A shift with the hole comes from the cost in total energy of taking an electron from one atom's O 1s, In 3d, Ga 2p or Zn 2p shell and out of the cell, while the valence electrons relax, without spin, and the atoms and the other core electrons are held. That cost less the 1s level's depth is set against its mean over eight O, or two atoms of that metal, drawn at random from the perfect cell, and the difference is added to the initial-state shift. A defect's cell is aligned with the perfect one on the levels of the half of the atoms that lie furthest from the defect. The atoms described are any hydroxyl's O, the nearest metal to any H on metal and, where electrons are trapped, the nearby metal or pair of metals whose spheres gain most s electrons in r²SCAN. Beside an H, those must also match the metals that hold the electrons in our DFT code. If that leaves no O or no metal, the most changed one is added, which is that within 4 Å whose 1s level the defect moves most, up or down. In, Ga and Zn count as bonded to O within 2.65, 2.35 and 2.5 Å, and to H within 2.45, 2.2 and 2.25, and H to O within 1.3.", "film's_making": "The film is modelled by 8 cubic, periodic and stoichiometric cells of 180 atoms, with no surface and no hydrogen of their own. A learned potential cooled each from a melt, at 10 K/ps from 1,900 to 700 K, at no pressure. r²SCAN relaxed the cells to zero pressure, though a cube keeps a shear stress of about 1 GPa, and aged them: it put a vacancy (neutral, and +2) or a proton at each O, or a hydride beside each metal atom, relaxed, undid that and relaxed again, and kept any form that was over 0.04 eV lower with no O–O or metal–metal bond. A wider search can still find lower ones. A sputtered or ALD film isn't made so, and its structure may differ.", "known_errors": "An initial-state shift can have the wrong sign beside a defect: in our first 450 or so defects, r²SCAN's hole added 0.4 to 1.0 eV at a hydroxyl, and took 0.3 to 1.0 eV from a metal with trapped electrons, 0.2 ± 0.1 from a hydride's metal and 0.1 ± 0.2 from an O beside a vacancy. Beside a charged defect that was alone, with no free carriers, the shifts would be roughly 0.2 eV higher for each positive charge and lower for each negative one, which can be 100% of them, and that isn't added. The few drawn atoms leave the zero of the shifts with a hole unsure by about 0.04 eV, or 8% of a shift of 0.5 eV. In five defects' cells, a cutoff of 600 eV or four k-points moved r²SCAN's shifts by at most 0.01 eV, or 2% of their mean size. Between gases, such shifts were within about 5% of those of PySCF with all electrons, though each metal had only two or three gases. No larger cell was tried, and no second code has repeated a film.", "lab_check": "Against hydroxyls' measured O 1s shifts in eight crystalline hydroxides and oxyhydroxides, r²SCAN's were 14% (0.16 eV) off on average, mostly too small, which passes our bar of 25%. LAK's and HSE06's were 12% off. In amorphous InGaZnO₄, ZnGa₂O₄ and ZnAl₂O₄, seven separations of O 1s from a metal's line, less the same in that metal's own oxide, were 92% (0.23 eV) off in r²SCAN, which misses that bar, though the sources themselves scatter by 0.1 to 0.3 eV. The shifts of metal–metal bonds in GaSe and InSe had the right sign and were 33% too small, but are too few for a test. No shift at a vacancy or a hydride was checked.", "series": "XPS shifts: single H atoms in oxygen vacancies in amorphous In–Ga oxide (In:Ga = 1:5)", "cell": {"name": "cell 2, site 98", "atoms_with_no_defect": "In12 Ga60 O108", "side_Å": 12.98, "film's_density_g/cm³": 5.5}, "charge": "+1", "hydrogen_is": "H on metal", "metals_about_the_vacant_site_in_the_perfect_film": "Ga3", "atoms_within_4_Å_of_the_defect_or_described_below,_by_their_numbers_in_this_cell,_xyz_in_Å": "the vacant site: 0.11 -1.48 0.56; H 179: 0.00 0.00 0.00; Ga 62: 1.31 0.13 0.77; O 77: 2.13 -1.41 1.14; Ga 66: -0.44 -2.55 -1.30; O 161: -1.04 -0.90 -1.75; O 79: 0.20 -3.68 0.02; Ga 41: -1.50 0.78 1.63; O 178: -2.11 -1.02 1.20; O 95: -1.30 2.05 0.26; O 133: 0.41 0.98 2.34; Ga 38: -1.52 -2.25 2.51; O 119: 1.72 -0.24 -2.03; Ga 44: 0.14 0.03 -2.92; O 104: 2.70 1.30 0.23; O 81: -0.12 -1.77 3.63; Ga 67: 2.04 -3.97 -0.50; O 72: 1.06 -2.99 -2.32; O 83: -0.70 1.66 -2.97; O 82: -1.26 -4.06 2.43; Ga 54: -2.74 -0.44 -2.31; Ga 42: 3.08 1.22 -1.62; Ga 36: 3.58 -1.46 2.18; O 120: -3.07 -3.62 0.16; Ga 17: -3.75 -1.75 0.35; Ga 37: -0.61 3.80 0.54; Ga 23: -3.04 2.43 -0.49; O 110: -3.41 1.14 -1.69; Ga 21: 2.80 -1.72 -2.38; In 2: -1.19 -5.26 0.70", "about_this_form": ["The film doesn't go back once this defect is undone, so its changes include a lasting rearrangement."], "atoms": [{"line": "O 1s of atom 133", "is": "the most changed O within 4 Å", "neighbours_(and_how_many_O_each_metal_has)": "Ga at 2.00 Å (3 O), Ga at 2.04 Å (5 O), Ga at 2.05 Å (4 O), In at 2.21 Å (5 O)", "from_the_defect_Å": 2.58, "in_the_perfect_film": "Ga at 1.85 Å (4 O), Ga at 1.91 Å (5 O), In at 2.11 Å (5 O)", "moved_from_there_Å": 0.66, "initial-state_shift_in_r²SCAN_eV": 0.82, "of_which_the_change_from_the_perfect_film_eV": 1.14, "shift_with_the_hole_eV": {"r²SCAN": 0.51, "LAK": 0.53, "HSE06": 0.53}}, {"line": "Ga 2p of atom 62", "is": "the nearest metal to an H on metal", "neighbours": "O at 1.79, 1.88 and 2.00 Å; H at 1.53 Å; nearest metal Ga at 3.01 Å", "from_the_defect_Å": 1.53, "in_the_perfect_film": "O at 1.91, 1.91, 1.95, 1.96 and 2.02 Å; nearest metal Ga at 2.78 Å", "moved_from_there_Å": 0.33, "initial-state_shift_in_r²SCAN_eV": -0.21, "of_which_the_change_from_the_perfect_film_eV": -0.15, "shift_with_the_hole_eV": {"r²SCAN": -0.3, "LAK": -0.34, "HSE06": -0.33}}], "other_atoms_within_4_Å": {"columns": "the atom (and its neighbours), its distance from the defect in Å, its initial-state shift in r²SCAN, and the change in that from the perfect film, in eV", "rows": ["O 77 (Ga2, was Ga3) 2.11 -0.82 -0.12", "Ga 66 (4 O, was 5 O) 2.22 0.54 0.49", "O 161 (Ga3) 2.23 0.72 0.66", "O 79 (InGa2) 2.27 0.33 0.65", "Ga 41 (4 O) 2.35 0.94 0.68", "O 178 (Ga3) 2.35 1.16 0.58", "O 95 (Ga3) 2.44 0.32 0.13", "Ga 38 (4 O) 2.65 0.32 0.07", "O 119 (Ga3) 2.67 0.20 0.21", "Ga 44 (4 O) 2.92 0.28 0.35", "O 104 (Ga3) 3.00 0.45 0.58", "O 81 (InGa2) 3.09 -0.20 0.05", "Ga 67 (5 O, was 4 O) 3.32 0.10 0.17", "O 72 (Ga4, was Ga3) 3.39 0.01 0.30", "O 83 (Ga3) 3.47 0.25 0.20", "O 82 (InGa2) 3.47 -0.02 0.00", "Ga 54 (4 O) 3.61 0.15 0.22", "Ga 42 (5 O) 3.69 0.13 0.17", "Ga 36 (4 O) 3.83 -0.05 -0.16", "O 120 (In2Ga2, was InGa2) 3.86 0.52 0.16", "Ga 17 (5 O) 3.88 0.73 0.55", "Ga 37 (4 O) 3.89 0.19 0.11", "Ga 23 (4 O) 3.92 0.13 0.09", "O 110 (InGa2) 3.97 -0.01 0.05", "Ga 21 (5 O) 3.99 0.09 0.23", "In 2 (6 O, was 5 O) 4.00 0.29 0.06"]}, "initial-state_shifts_in_r²SCAN_of_the_cell's_107_O": {"mean_change_from_the_perfect_film_of_the_14_within_4_Å_eV": 0.33, "greatest_eV": {"here": 1.16, "at_the_same_sites_in_the_perfect_film": 1.13}, "number_over_+0.8_eV": {"here": 3, "at_the_same_sites_in_the_perfect_film": 2}}, "rough_addition_to_the_shifts_beside_the_defect_if_it_were_alone,_with_no_background_or_free_carriers,_as_a_point_charge_in_the_film's_calculated_static_permittivity_eV": 0.22, "mean_seconds_for_one_hole_on_16_vCPUs,_with_the_last_two_starting_from_r²SCAN's_orbitals": {"the start in PBEsol": 244, "r²SCAN": 392, "LAK": 436, "HSE06": 2836}, "run_times": ["r²SCAN ground state, with core levels and field gradients, in VASP, 2 runs (180 atoms): 622 to 942 s each on 16 vCPUs (AMD EPYC, Intel Xeon).", "single points with a core hole in r²SCAN, then LAK, then HSE06, in VASP, 2 runs (180 atoms): 3,178 to 4,639 s each on 16 vCPUs (AMD EPYC).", "LAK ground state, with core levels and field gradients, in VASP (180 atoms): 1,044 s on 16 vCPUs (AMD EPYC).", "HSE06 ground state, with core levels and field gradients, in VASP (180 atoms): 3,854 s on 16 vCPUs (AMD EPYC)."]}